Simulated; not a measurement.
{"material": "amorphous SiO₂/largely crystalline HfO₂ with an oxide layer of 50% Mo and 50% Tm", "family": "dipole layers between amorphous silica and largely crystalline hafnia", "design": {"dopant": "Mo", "codopant": "Tm", "share": 50}, "added_cations_1e14_per_cm2": {"Mo": 3.63, "Tm": 3.63}, "method": "Learned potentials made this structure. NEP89 quenched the two films, and PET-MAD relaxed them, and then, with every mass set to 25 u, melted the middle of the stack at 5000 K, held it at 3200 K for 4.5 ps, cooled it to 1400 K in 9 ps and then to 100 K, and relaxed it. r²SCAN in our DFT code at 500 eV (PAW, Γ point, dipole correction) then relaxed it for up to 12 steps, towards 0.12 eV/Å. Atoms tagged 0 stayed where the potentials put them, and those tagged 2 moved as one body. The undoped stacks' and crystalline oxides' values were calculated beforehand in our DFT code, with the same PAW files. A threshold shift is the vacuum step of a blank, which is the same stack with a layer of HfO₂, less this stack's. The learned potential is poor for open 4f shells, so it melted Lu in place of Tm, and only the DFT relaxation tells the two apart. There Tm is trivalent, with its 4f electrons held in the core, so their levels are left out of the gap.", "check_against_measurements": "This method missed its check: for six elements, differences between mean shifts were 0.32 V off, where 0.25 was allowed and predicting no change gives 0.44. That supports a large change's direction, and not its size. The other quantities are unchecked. No measured shift was compared for Mo. No measured shift was compared for Tm.", "limits": "There is no silicon channel, gate metal or fixed charge, and the layer was put at the interface by hand. The potentials have no explicit long-range electrostatics. PET-MAD's energies favour large dipoles more than r²SCAN's do, so it probably exaggerates differences between layers. The slab's free faces can set its gap. The melt's height is fixed by an assumed volume for each oxide, which the added thickness mostly repeats.", "note": "This is one small glass. Its step scatters from glass to glass by 0.6 to 1.2 V, depending on the layer, so only the mean of many is a prediction. A state's shares are as our DFT code divides it among the atoms, and another division would give other shares.", "caution": "Some of these results are doubtful; see the notes after them.", "zero_of_the_shifts": "The blank only adds HfO₂ to HfO₂, which should shift nothing, yet its vacuum step lies 0.26 ± 0.05 V from that of the stack with no layer, for an unknown cause. So the zero of these shifts is unsure by about that much, and those from the blank were mostly more negative than the measured ones. This layer's mean shift is negative from the blank and positive from the stack with no layer, so the calculation doesn't show which way it moves a threshold.", "threshold_shift_of_all_cells_V": {"mean": -0.023, "standard_error": 0.073, "cells": 126, "mean_from_the_stack_with_no_layer": 0.239}, "r2SCAN": {"vacuum_step_hafnia_less_silica_eV": -0.984, "slab_gap_eV": 2.983, "highest_filled_state_shares": {"Si": 0.0, "O": 0.94, "Hf": 0.04, "Tm": 0.02, "Mo": 0.0}, "lowest_empty_state_shares": {"Si": 0.01, "O": 0.39, "Hf": 0.0, "Tm": 0.02, "Mo": 0.57}, "threshold_shift_V": -0.435, "largest_force_left_eV_per_angstrom": 0.083, "dopants": {"Mo": {"effective_coordination_number": 3.9, "oxygen_bond_angstrom": 1.777, "share_of_its_oxygens_on_Si": 0.29, "share_of_its_oxygens_on_Hf": 0.18}, "Tm": {"effective_coordination_number": 5.63, "oxygen_bond_angstrom": 2.242, "share_of_its_oxygens_on_Si": 0.32, "share_of_its_oxygens_on_Hf": 0.36}}, "Si_O_Si_bridges": 43, "oxygens_on_one_Si": 10, "O_O_bonds": 0}, "structure_from_the_learned_potentials": {"cell_angstrom": [10.5, 10.5, 30.0], "elements": "Si O O Si Si Si Si O O Si Si O Si O O O O O O Si O O Si O O O O Si O Si O Si O O O O O O Si O O O Si O Si O Si Si O Si O Si Si O O Si O O O O O O O Si O Si O O O O O O O O O Hf Hf Hf O O O Hf O Hf O Hf O Hf Hf Hf O O O Hf O O Hf Hf O O Hf Hf O O O Hf O O Hf O O Hf O O O O O Hf Hf O O Hf O O Hf O O Hf Hf O O O O O O O O O O O Hf O O O O O Tm Tm O O O Mo O O O Mo Tm O O O O Tm Mo O O O Mo O O O", "tags": "00011000001101010111011001100101111101110100111110001101111001001010101012121222221222212211211211212121112211121121212211221222211121121121112211111111111111111111111111", "positions_angstrom": [[0.76, 0.581, 5.913], [4.452, 4.374, 8.079], [8.65, 3.185, 6.802], [5.183, 5.006, 16.093], [9.65, 4.422, 10.606], [4.683, 7.5, 6.612], [5.706, 1.906, 6.006], [0.191, 9.733, 6.62], [2.17, 0.05, 5.26], [8.631, 1.666, 6.213], [6.162, 0.402, 13.026], [4.848, 7.393, 10.298], [9.533, 9.768, 7.762], [8.193, 7.293, 13.23], [4.379, 6.017, 6.0], [0.694, 4.348, 11.136], [1.183, 1.844, 6.838], [5.765, 8.134, 17.36], [9.063, 5.743, 11.329], [8.475, 1.863, 11.938], [5.341, 3.475, 5.741], [5.416, 9.736, 9.046], [7.944, 5.832, 12.535], [3.704, 10.429, 7.516], [3.813, 7.754, 7.968], [6.969, 1.847, 12.727], [9.535, 9.097, 11.818], [9.352, 4.511, 7.406], [2.787, 3.875, 6.102], [2.078, 5.183, 10.984], [4.206, 8.718, 5.622], [6.603, 6.976, 16.614], [10.13, 9.846, 9.258], [6.291, 5.379, 17.334], [9.464, 1.727, 13.211], [7.13, 8.405, 11.098], [7.197, 1.58, 5.463], [6.521, 5.917, 11.708], [3.207, 4.387, 9.146], [5.44, 0.716, 14.456], [8.646, 0.603, 7.455], [3.353, 4.121, 10.777], [1.56, 3.396, 7.05], [2.054, 3.38, 8.595], [4.261, 8.569, 9.348], [3.697, 5.141, 16.73], [8.075, 8.657, 12.382], [3.672, 0.3, 11.114], [3.218, 9.414, 10.324], [7.62, 7.162, 7.761], [9.89, 1.242, 5.22], [4.726, 0.668, 8.546], [6.394, 7.066, 10.579], [5.085, 0.033, 11.915], [8.622, 8.436, 7.758], [9.769, 10.309, 10.748], [7.126, 6.658, 9.202], [4.054, 1.33, 9.864], [7.985, 4.643, 13.57], [9.582, 4.357, 9.002], [0.354, 4.46, 6.771], [0.39, 0.829, 11.264], [4.675, 0.869, 5.286], [4.265, 4.461, 6.455], [8.358, 0.655, 10.862], [3.661, 10.243, 5.89], [2.328, 5.787, 9.468], [8.454, 5.859, 7.177], [2.176, 6.288, 12.174], [5.608, 1.663, 7.622], [8.72, 3.207, 11.121], [6.298, 7.531, 6.874], [4.824, 5.109, 21.117], [6.554, 1.562, 24.778], [2.327, 4.99, 20.823], [5.116, 1.561, 23.252], [6.094, 1.416, 19.397], [10.372, 5.057, 23.248], [6.228, 10.31, 22.965], [8.999, 5.056, 24.716], [3.703, 6.817, 22.773], [10.366, 1.561, 23.249], [8.848, 4.051, 16.291], [5.114, 8.563, 23.258], [3.701, 10.314, 22.77], [7.702, 10.31, 24.35], [8.961, 3.301, 22.765], [3.38, 6.82, 20.712], [7.704, 6.809, 24.35], [7.705, 3.306, 24.348], [2.334, 1.628, 20.843], [10.051, 3.345, 19.154], [3.743, 8.566, 24.73], [0.88, 5.085, 19.353], [7.579, 8.566, 20.952], [8.954, 6.811, 22.766], [3.418, 10.317, 20.661], [8.708, 10.269, 20.633], [1.302, 8.562, 24.777], [10.089, 5.095, 21.066], [2.452, 6.811, 24.355], [8.726, 3.229, 20.689], [6.237, 3.31, 22.957], [10.138, 1.565, 21.068], [2.078, 10.379, 19.036], [3.523, 3.306, 20.593], [0.988, 3.309, 22.957], [6.56, 5.057, 24.778], [0.904, 1.527, 19.377], [7.73, 2.726, 18.631], [2.121, 6.79, 19.063], [2.453, 3.309, 24.351], [7.251, 6.856, 19.22], [2.288, 8.589, 20.81], [0.981, 6.811, 22.964], [4.831, 8.521, 21.118], [0.979, 10.312, 22.964], [8.728, 6.83, 20.631], [2.449, 10.312, 24.354], [8.995, 8.561, 24.72], [5.088, 3.328, 19.207], [6.114, 8.588, 19.449], [3.744, 1.562, 24.726], [3.71, 3.308, 22.769], [5.997, 5.204, 19.423], [6.229, 6.812, 22.966], [1.308, 5.058, 24.777], [10.366, 8.562, 23.25], [5.121, 5.058, 23.253], [0.31, 2.05, 17.221], [7.548, 1.567, 20.882], [10.089, 8.525, 21.028], [8.951, 10.312, 22.763], [7.557, 4.868, 20.655], [4.846, 1.554, 21.082], [6.555, 8.56, 24.78], [2.161, 3.289, 18.871], [7.308, 10.248, 19.11], [1.302, 1.564, 24.779], [4.654, 6.811, 19.149], [0.874, 8.665, 19.258], [2.863, 7.34, 14.988], [3.748, 5.06, 24.722], [8.995, 1.556, 24.723], [0.839, 10.168, 14.007], [2.693, 0.88, 12.251], [3.313, 7.445, 17.205], [2.037, 3.582, 16.531], [0.23, 6.62, 14.552], [5.614, 6.441, 15.368], [1.157, 8.232, 17.273], [4.517, 0.636, 16.093], [4.796, 10.264, 19.229], [3.812, 9.597, 16.438], [7.304, 9.793, 13.266], [1.856, 6.298, 14.026], [10.135, 6.839, 16.724], [10.02, 6.822, 19.023], [1.32, 2.34, 14.288], [5.591, 3.663, 15.355], [8.253, 1.542, 16.23], [7.445, 3.032, 14.655], [0.957, 1.1, 13.138], [8.13, 7.223, 16.386], [2.207, 4.699, 14.561], [3.21, 1.768, 16.196], [9.069, 2.652, 17.298], [10.074, 10.356, 19.124], [0.765, 5.098, 17.282], [5.684, 1.185, 17.262]]}, "structure_after_r2SCAN": {"cell_angstrom": [10.5, 10.5, 30.0], "elements": "Si O O Si Si Si Si O O Si Si O Si O O O O O O Si O O Si O O O O Si O Si O Si O O O O O O Si O O O Si O Si O Si Si O Si O Si Si O O Si O O O O O O O Si O Si O O O O O O O O O Hf Hf Hf O O O Hf O Hf O Hf O Hf Hf Hf O O O Hf O O Hf Hf O O Hf Hf O O O Hf O O Hf O O Hf O O O O O Hf Hf O O Hf O O Hf O O Hf Hf O O O O O O O O O O O Hf O O O O O Tm Tm O O O Mo O O O Mo Tm O O O O Tm Mo O O O Mo O O O", "tags": "00011000001101010111011001100101111101110100111110001101111001001010101012121222221222212211211211212121112211121121212211221222211121121121112211111111111111111111111111", "positions_angstrom": [[0.76, 0.581, 5.913], [4.452, 4.374, 8.079], [8.65, 3.185, 6.802], [5.613, 4.779, 16.059], [9.726, 4.453, 10.596], [4.683, 7.5, 6.612], [5.706, 1.906, 6.006], [0.191, 9.733, 6.62], [2.17, 0.05, 5.26], [8.631, 1.666, 6.213], [6.355, 0.384, 12.991], [4.92, 7.382, 10.294], [9.533, 9.768, 7.762], [8.314, 7.272, 13.228], [4.379, 6.017, 6.0], [0.766, 4.438, 11.138], [1.183, 1.844, 6.838], [6.213, 7.906, 17.333], [9.096, 5.762, 11.282], [8.66, 1.846, 11.932], [5.341, 3.475, 5.741], [5.441, 9.733, 9.017], [8.039, 5.816, 12.543], [3.704, 10.429, 7.516], [3.813, 7.754, 7.968], [7.18, 1.816, 12.739], [9.681, 9.005, 11.75], [9.352, 4.511, 7.406], [2.787, 3.875, 6.102], [2.167, 5.234, 10.974], [4.206, 8.718, 5.622], [7.033, 6.748, 16.571], [10.218, 9.842, 9.218], [6.717, 5.159, 17.3], [9.68, 1.747, 13.203], [7.231, 8.372, 11.09], [7.197, 1.58, 5.463], [6.592, 5.91, 11.748], [3.217, 4.378, 9.137], [5.607, 0.581, 14.418], [8.646, 0.603, 7.455], [3.396, 4.126, 10.758], [1.56, 3.396, 7.05], [2.054, 3.38, 8.595], [4.313, 8.55, 9.35], [4.116, 4.922, 16.66], [8.221, 8.61, 12.343], [3.822, 0.271, 11.14], [3.313, 9.391, 10.377], [7.62, 7.162, 7.761], [9.89, 1.242, 5.22], [4.726, 0.668, 8.546], [6.462, 7.042, 10.597], [5.285, 0.052, 11.854], [8.622, 8.436, 7.758], [9.95, 10.252, 10.741], [7.149, 6.632, 9.198], [4.091, 1.32, 9.882], [8.194, 4.616, 13.551], [9.582, 4.357, 9.002], [0.354, 4.46, 6.771], [0.606, 0.711, 11.288], [4.675, 0.869, 5.286], [4.265, 4.461, 6.455], [8.571, 0.638, 10.867], [3.661, 10.243, 5.89], [2.38, 5.801, 9.443], [8.454, 5.859, 7.177], [2.382, 6.326, 12.147], [5.608, 1.663, 7.622], [8.883, 3.194, 11.134], [6.298, 7.531, 6.874], [5.328, 4.885, 21.095], [7.053, 1.331, 24.754], [2.827, 4.765, 20.825], [5.615, 1.33, 23.228], [6.583, 1.188, 19.369], [10.87, 4.826, 23.224], [6.727, 10.079, 22.941], [9.498, 4.824, 24.692], [4.201, 6.586, 22.749], [10.865, 1.33, 23.225], [9.334, 3.871, 16.282], [5.613, 8.332, 23.234], [4.199, 10.083, 22.746], [8.2, 10.079, 24.326], [9.46, 3.07, 22.741], [3.878, 6.593, 20.697], [8.203, 6.578, 24.326], [8.204, 3.075, 24.324], [2.827, 1.41, 20.817], [10.524, 3.139, 19.122], [4.242, 8.335, 24.706], [1.384, 4.851, 19.346], [8.074, 8.334, 20.916], [9.453, 6.58, 22.742], [3.911, 10.1, 20.644], [9.195, 10.042, 20.609], [1.801, 8.33, 24.753], [10.591, 4.868, 21.044], [2.95, 6.58, 24.331], [9.217, 2.997, 20.668], [6.736, 3.078, 22.933], [10.636, 1.35, 21.038], [2.564, 10.158, 19.034], [4.007, 3.083, 20.567], [1.487, 3.078, 22.933], [7.059, 4.826, 24.754], [1.398, 1.311, 19.349], [8.206, 2.512, 18.61], [2.592, 6.57, 19.074], [2.952, 3.078, 24.327], [7.726, 6.619, 19.197], [2.79, 8.368, 20.802], [1.48, 6.58, 22.94], [5.333, 8.283, 21.088], [1.478, 10.081, 22.94], [9.207, 6.591, 20.609], [2.948, 10.081, 24.33], [9.494, 8.33, 24.696], [5.57, 3.098, 19.181], [6.601, 8.36, 19.416], [4.243, 1.33, 24.702], [4.208, 3.076, 22.745], [6.479, 4.973, 19.401], [6.728, 6.581, 22.942], [1.807, 4.827, 24.753], [10.864, 8.331, 23.226], [5.619, 4.827, 23.229], [0.776, 1.835, 17.209], [8.038, 1.336, 20.856], [10.585, 8.298, 21.014], [9.45, 10.081, 22.739], [8.054, 4.635, 20.625], [5.339, 1.322, 21.058], [7.054, 8.329, 24.756], [2.622, 3.091, 18.868], [7.796, 10.018, 19.085], [1.801, 1.333, 24.755], [5.125, 6.563, 19.116], [1.371, 8.444, 19.27], [3.315, 7.197, 14.949], [4.247, 4.829, 24.698], [9.493, 1.325, 24.699], [0.975, 10.094, 13.995], [2.885, 0.83, 12.327], [3.767, 7.206, 17.183], [2.412, 3.396, 16.403], [0.627, 6.56, 14.59], [6.04, 6.214, 15.331], [1.65, 8.007, 17.277], [4.92, 0.459, 16.141], [5.28, 10.038, 19.204], [4.26, 9.4, 16.472], [7.511, 9.786, 13.214], [2.228, 6.219, 14.013], [10.572, 6.639, 16.764], [10.487, 6.608, 19.012], [1.561, 2.22, 14.384], [6.042, 3.424, 15.359], [8.73, 1.36, 16.187], [7.963, 2.936, 14.668], [1.156, 1.035, 13.168], [8.561, 6.982, 16.341], [2.566, 4.589, 14.465], [3.629, 1.595, 16.369], [9.541, 2.443, 17.282], [10.56, 10.134, 19.107], [1.241, 4.915, 17.268], [6.185, 0.946, 17.236]]}, "notes_on_the_results": {"known_limit": "Where our DFT code holds a lanthanide's 4f shell in the core, it uses pslibrary's PAW files with an added f projector. That projector was set by agreement with VASP, so a repeat in VASP isn't wholly independent. "}, "run_times": ["melt and quench of 2 cells with the learned potential PET-MAD, 64 runs (170 atoms): 2,460 to 6,256 s each on 4 vCPUs (AMD EPYC, Intel Xeon).", "r²SCAN relaxation in our DFT code, 127 runs (170 atoms): 142 to 1,276 s each on 16 vCPUs (AMD EPYC, Intel Xeon).", "HSE06 single point in our DFT code, 4 runs (170 atoms): 620 to 1,234 s each on 16 vCPUs (AMD EPYC, Intel Xeon)."]}